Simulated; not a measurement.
{"formula": "Rb2PuAs2O6", "space_group": "P-3m1", "property": "magnetic ground state among collinear orders", "method": {"name": "r²SCAN+U (U = 1 eV on Pu)", "program": "dft", "known_error": "Our tests don't give its error for the magnetic order of a compound of Np or Pu, and it can choose the wrong order, or give one to a crystal that really has none."}, "notes": ["The moments are spins alone, and a site's is that within a sphere whose radius is about 0.4 of its atom's shortest bond.", "The values with spin–orbit coupling rest on a further run, with no atom moved and the spins started along c. All the others leave it out. A small change in an actinide's spin doesn't show that the coupling matters little.", "The moments on plutonium are the spins alone, without the orbital moment, which opposes the spin and is usually as large or larger. The real moments on plutonium, and their order, may be quite different, or they may vanish.", "The nearest spins form triangles, whose three spins can't all be opposed. So a non-collinear order, which this search leaves out, may be lower.", "With a U, an order of the f orbitals can distort a crystal far more than it really does."], "caution": "Some of these results are doubtful; see the notes after them.", "structure": {"cell": {"a": 5.985, "c": 7.34}, "sites": [["Rb", "2d", "1/3", "2/3", 0.2063], ["Pu", "1a", 0, 0, 0], ["As", "2d", "1/3", "2/3", 0.7256], ["O", "6i", 0.1817, 0.8183, 0.8353]], "relaxed_in": "r²SCAN+U (U = 1 eV on Pu)", "starting_structure": "a calculated one from the Alexandria database"}, "values": {"magnetic_order": "antiferromagnetic", "kind_of_order_is_decided_in_this_method": true, "net_moment_μB_per_formula_unit": 0.0, "site_moments_μB": {"Pu": [3.58, -3.58]}, "with_spin_orbit": {"sizes_of_spin_moments_μB": {"Pu": 3.41}}, "without_it_on_the_same_k_points": {"sizes_of_spin_moments_μB": {"Pu": 3.58}}, "list_of_orders": [{"order": "the ground state's order (spins opposed in half of the Pu–Pu pairs at 5.98 Å, all at 6.00 Å and none at 7.34 Å)", "energy_meV_per_magnetic_atom": -0.4}, {"order": "spins opposed in half of the Pu–Pu pairs at 5.98 Å, all at 6.00 Å and all at 7.34 Å", "energy_meV_per_magnetic_atom": -0.4}, {"order": "spins opposed in none of the Pu–Pu pairs at 5.98 Å, none at 6.00 Å and all at 7.34 Å", "energy_meV_per_magnetic_atom": 0.0}, {"order": "parallel spins", "energy_meV_per_magnetic_atom": 0}, {"order": "spins opposed in all of the Pu–Pu pairs at 5.98 Å, none at 6.00 Å and all at 7.34 Å", "energy_meV_per_magnetic_atom": 1.8}]}, "ground_state": {"method": "r²SCAN+U", "program": "dft", "energy_above_hull_meV_per_atom": 54}, "notes_on_the_results": {"notes": ["By their coarse meshes of k-points, the list's energies can be several meV off.", "The crystal's relaxation began in space group C2/m with 11 atoms in the primitive cell, and ended within 0.03 Å of the higher symmetry of space group P-3m1.", "Spins are opposed in 2/3 of the Pu–Pu pairs at 5.98 Å and in none at 7.34 Å. The spins form alternating (010) layers, 5.2 Å apart.", "This is the lowest state found from 11 collinear starts. The list's distances and energies, per Pu, are from rougher runs with fewer k-points, on the structure relaxed from parallel spins. With the two compared states relaxed and with the full k-points, this state lies 1.2 meV per Pu below parallel spins. The list leaves out further states, from +1.8 up.", "An order of the f orbitals strains the crystal by up to 0.3% and shifts atoms by up to 0.02 Å, which is averaged out in the structure that is given.", "The electrons with a U may settle in several states, and this is the lowest that a search found in this cell. The orbitals with a U have less symmetry than the starting structure, and the atoms were free to follow."]}}